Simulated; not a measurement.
{"material": "amorphous Hf₈₈Si₁₂ oxide", "nominal_atomic_percent": {"Hf": 29.33, "O": 66.67, "Si": 4.0}, "how_its_cells_were_made": "The learned potential PET-MAD-S 1.6 cooled 6 melts of about 99 atoms (starting temperature 4100 to 4500 K) at 91 to 99 K/ps, with its pressure corrected to DFT's, to 45% of their starting temperature, and then to 300 K in a few ps. VASP, in r²SCAN+rVV10 without spin, then relaxed each glass's atoms and volume at 0 K. Springs kept the hot anions from pairing. So fast a quench leaves more disorder than a real glass has, and the composition may really crystallise or unmix.", "cell": "Number 6 of 6. One cell's values scatter about the glass's.", "atoms_in_the_cell": {"Hf": 29, "O": 66, "Si": 4}, "structure": {"method": "A learned potential's quench, last relaxed in r²SCAN+rVV10 by our DFT code.", "cubic_cell_side_angstrom": 10.524, "positions_angstrom": {"Hf": [[3.14, 0.31, 1.04], [1.79, 4.38, 0.9], [10.36, 6.28, 8.29], [7.55, 10.03, 8.53], [8.93, 4.86, 1.26], [5.17, 5.77, 5.63], [5.2, 5.57, 2.28], [5.56, 0.87, 3.16], [9.7, 7.93, 0.54], [9.22, 2.45, 9.3], [7.41, 7.97, 3.01], [0.24, 2.01, 2.0], [7.72, 3.29, 3.93], [10.4, 1.06, 6.39], [5.97, 2.47, 6.86], [0.27, 4.75, 4.17], [2.02, 4.22, 6.96], [4.62, 4.83, 9.08], [8.21, 0.26, 1.23], [8.73, 4.27, 6.64], [6.16, 2.63, 0.23], [5.5, 8.33, 0.06], [2.69, 1.0, 5.24], [1.96, 8.24, 6.09], [4.4, 8.57, 4.08], [2.51, 7.65, 9.48], [4.25, 10.42, 7.71], [0.19, 9.81, 3.33], [1.88, 7.01, 2.61]], "O": [[7.08, 1.83, 2.17], [7.35, 1.16, 9.97], [3.16, 4.91, 2.39], [4.39, 6.79, 9.62], [1.04, 6.58, 4.37], [0.48, 5.49, 2.16], [3.62, 7.15, 5.43], [8.55, 7.74, 4.64], [9.45, 3.47, 2.79], [9.39, 0.85, 2.87], [5.88, 6.88, 3.99], [6.03, 7.08, 6.83], [2.11, 2.22, 0.53], [0.92, 1.02, 4.28], [9.48, 6.11, 10.15], [10.52, 7.78, 6.64], [7.91, 3.64, 0.03], [8.47, 6.25, 7.44], [7.76, 2.9, 7.78], [3.86, 7.36, 2.51], [7.02, 4.55, 2.48], [9.23, 2.55, 5.52], [0.24, 4.97, 6.29], [1.58, 3.33, 2.89], [9.8, 9.86, 5.28], [4.0, 1.73, 6.74], [6.43, 9.63, 1.39], [2.57, 3.67, 9.06], [3.09, 8.65, 7.81], [8.71, 9.44, 10.21], [7.04, 7.81, 9.24], [4.11, 4.66, 7.04], [3.11, 0.82, 9.27], [1.35, 0.26, 1.9], [6.25, 7.02, 1.4], [1.89, 6.14, 8.0], [3.88, 10.21, 2.86], [3.68, 2.17, 3.79], [1.98, 8.86, 4.1], [2.14, 6.24, 0.41], [4.75, 1.51, 1.25], [1.57, 10.27, 6.51], [9.95, 4.19, 8.38], [6.23, 0.54, 7.24], [4.73, 4.45, 4.03], [1.51, 2.37, 6.36], [6.2, 9.54, 3.9], [5.49, 9.78, 9.16], [6.45, 5.31, 8.65], [10.51, 3.66, 0.45], [3.96, 9.9, 5.64], [9.11, 0.74, 7.92], [9.73, 1.3, 0.4], [0.5, 7.95, 9.42], [8.83, 4.93, 4.65], [5.34, 2.87, 8.91], [0.67, 1.84, 8.72], [8.15, 8.85, 7.07], [8.96, 9.14, 2.26], [3.44, 9.01, 0.23], [2.36, 4.36, 4.95], [8.68, 6.74, 1.93], [4.96, 4.37, 0.55], [0.73, 8.34, 1.78], [6.32, 1.93, 4.73], [6.72, 4.24, 5.81]], "Si": [[9.17, 8.47, 5.92], [7.01, 6.71, 8.05], [2.09, 2.09, 9.39], [3.19, 3.76, 3.66]]}}, "density": {"method": "The volume that VASP's r²SCAN+rVV10 gave after the learned potential's quench.", "known_error": "It was 4% from the measured density (root mean square) in 45 oxide glasses and dense films.", "g_per_cm3": 9.04}, "thermal_conductivity": {"method": "Calculated by the harmonic theory of Allen and Feldman, in r²SCAN+rVV10 without spin, by our plane-wave PAW DFT code. That relaxed the cell's atoms again at its volume, to 0.003 eV/Å, and found its force constants by perturbation theory, at 500 eV and Γ. They were interpolated to 4×4×4 wavevectors, with the long-ranged forces of the Born charges. A mode's diffusivity sums its couplings to the others by the heat flux, and we gave that sum's delta function a Gaussian's standard deviation of 1.2 meV, which is four spacings of the lower half of the modes. The modes have Bose–Einstein statistics, and the structure is frozen at every temperature. Anharmonicity, the long free paths of sound waves, any electrons' heat and a film's interfaces are left out.", "known_error": "It usually reads low, and it failed its check on films. For about 55 bulk oxide glasses at room temperature, it gave a median 0.8 of the measured value, and 0.65 to 1.1 for eight in ten. About a quarter of those were measured as diffusivities, which we multiplied by our own heat capacities. For 19 oxide and nitride films the median was 0.8 too, but that range was 0.5 to 1.6, and it predicted the changes between one laboratory's films no better than assuming none. In–Zn and In–Ga–Zn oxides read 0.45 to 0.75, and no oxide of Hf or Zr could be checked. Other temperatures are nearly unchecked, and the cold values can be much lower still, as Si₃N₄'s was at 100 K.", "at_300_k_w_per_m_k": 0.871, "along_x_y_and_z_at_300_k_w_per_m_k": [0.847, 0.9, 0.867], "by_temperature_w_per_m_k": {"100 K": 0.412, "150 K": 0.577, "200 K": 0.706, "250 K": 0.802, "300 K": 0.871, "400 K": 0.959, "500 K": 1.01, "600 K": 1.04}}, "dielectric_response": {"method": "Perturbation theory in r²SCAN+rVV10 by our DFT code, on a shifted 2×2×2 mesh, with the ions' part from the harmonic modes at Γ. One soft mode can dominate that part in a cell.", "known_error": "These weren't themselves checked against measurements. In 356 oxide cells both constants were a median 2% above those of a method in VASP, whose static constant erred by about 25% against measured oxides. That one was 1.6 to 1.8 times too high for five of nine films with much La or Zr, and only 0.4 to 0.6 of the four highest measured constants, those of Nb₂O₅, SrTa₂O₆, LaLuO₃ and a bismuth borate.", "electronic_dielectric_constant": 4.3, "static_dielectric_constant": 19.6, "mean_born_charges_e": {"Hf": 5.03, "O": -2.44, "Si": 3.75}}, "run_times": ["r²SCAN+rVV10 relaxation, perturbation theory with a field and Allen–Feldman sums in our DFT code (99 atoms): 707 s on 16 vCPUs (AMD EPYC)."]}